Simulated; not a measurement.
{"series": "CH2C(CH)CH2* + O* → CH2C(C)CH2* + OH*, on the clean faces of conductors", "what_changes": "the face", "about": "These values are gathered from the members' own records, and the series may have further members that aren't given here. A pair of members is compared in the methods that have both. The methods disagree on it if two put it in opposite orders, each by more than any stated margin, and it's otherwise too close to tell if one is within that margin. Signs are counted likewise. A percentage is null where the mean size is within the margin. Agreement between methods doesn't show that they're right.", "quantities": [{"quantity": "the reaction's energy, in eV", "methods_and_checks": ["Plane-wave PAW DFT. rev-vdW-DF2 made the structures and vibrations, from starts that learned potentials proposed, and r²SCAN+rVV10, optB88-vdW and RPBE are single points on those structures. optB88-vdW is close kin to rev-vdW-DF2, so their agreement shows little, and RPBE has no dispersion, so it binds large fragments too weakly. A star marks what is adsorbed. Each fragment is alone in its cell on a clean face, where a film that grows is crowded and rough. Energies are electronic, with no zero-point energy unless they say so. Against 9 binding energies of H, O and small molecules on Ru, Rh and Ir, derived from measurements, the mean absolute error was 0.33 eV (29% of the mean size) in rev-vdW-DF2, 0.49 (43%) in r²SCAN+rVV10, 0.33 (29%) in optB88-vdW and 0.29 (25%) in RPBE. In rev-vdW-DF2, all of them were too strong. RPBE's error is mostly that of NH₃ and two alkanes, which it binds too weakly or not at all. In rev-vdW-DF2, 7 differences between them of over 0.2 eV (0.61 on average) were 25% off, and 100% had the right sign. So rev-vdW-DF2 missed our pass mark (0.2 eV and 25%, with differences under 50% off and 85% right in sign). Trends between faces are barely tested. No measured case had a halogen, a precursor or a large ligand, or was on Mo or a compound."], "members": [{"member": "Mo(111)", "rev-vdW-DF2": 0.12, "r²SCAN+rVV10": 0.08, "optB88-vdW": 0.17, "RPBE": 0.0}, {"member": "Ru(0001)", "rev-vdW-DF2": 0.4, "r²SCAN+rVV10": 0.43, "optB88-vdW": 0.41, "RPBE": 0.38}, {"member": "Ru(10-11)", "rev-vdW-DF2": 0.04, "r²SCAN+rVV10": -0.05, "optB88-vdW": 0.09, "RPBE": 0.01}, {"member": "Ru(10-15)", "rev-vdW-DF2": -0.37, "r²SCAN+rVV10": -0.38, "optB88-vdW": -0.42, "RPBE": -0.44}], "agreement": {"margin": 0.05, "all methods but RPBE": {"on_each_member's_sign": {"agree": 3, "disagree": 0, "too_close_to_tell": 1}, "on_each_pair's_order": {"agree": 6, "disagree": 0}}, "all methods": {"on_each_member's_sign": {"agree": 2, "disagree": 0, "too_close_to_tell": 2}, "on_each_pair's_order": {"agree": 5, "disagree": 0, "too_close_to_tell": 1}}, "r²SCAN+rVV10 against rev-vdW-DF2": {"on_each_member's_sign": {"agree": 3, "disagree": 0, "too_close_to_tell": 1}, "on_each_pair's_order": {"agree": 6, "disagree": 0}, "mean_difference": -0.0275, "mean_absolute_difference_as_percent_of_the_mean_size": 18.3, "mean_absolute_difference_in_changes_between_members_as_percent_of_their_mean_size": 16.3}, "optB88-vdW against rev-vdW-DF2": {"on_each_member's_sign": {"agree": 3, "disagree": 0, "too_close_to_tell": 1}, "on_each_pair's_order": {"agree": 6, "disagree": 0}, "mean_difference": 0.015, "mean_absolute_difference_as_percent_of_the_mean_size": 17.2, "mean_absolute_difference_in_changes_between_members_as_percent_of_their_mean_size": 14.2}, "RPBE against rev-vdW-DF2": {"on_each_member's_sign": {"agree": 2, "disagree": 0, "too_close_to_tell": 2}, "on_each_pair's_order": {"agree": 5, "disagree": 0, "too_close_to_tell": 1}, "mean_difference": -0.06, "mean_absolute_difference_as_percent_of_the_mean_size": 25.8, "mean_absolute_difference_in_changes_between_members_as_percent_of_their_mean_size": 14.2}}}, {"quantity": "the barrier, as the rise from the reactants to the highest of them, the top and the products, in eV", "methods_and_checks": ["Plane-wave PAW DFT. rev-vdW-DF2 made the structures and vibrations, from starts that learned potentials proposed, and r²SCAN+rVV10, optB88-vdW and RPBE are single points on those structures. optB88-vdW is close kin to rev-vdW-DF2, so their agreement shows little, and RPBE has no dispersion, so it binds large fragments too weakly. A star marks what is adsorbed. Each fragment is alone in its cell on a clean face, where a film that grows is crowded and rough. Energies are electronic, with no zero-point energy unless they say so. Against 15 barriers of small molecules on Ru, Rh, Ir and NiAl, derived from measurements (three are those of functionals that match molecular beams, one of them RPBE), the mean absolute error was 0.41 eV (46% of the mean size) in rev-vdW-DF2, 0.50 (55%) in r²SCAN+rVV10, 0.35 (39%) in optB88-vdW and 0.16 (18%) in RPBE. On average rev-vdW-DF2 put the 7 from the gas 0.56 eV (77%) too low, the 5 splittings on the surface 0.29 eV (31%) too low and the 3 recombinations 0.28 eV (22%) too high. In rev-vdW-DF2, 29 differences between them of over 0.2 eV (0.87 on average) were 58% off, and 86% had the right sign. So rev-vdW-DF2 missed our pass mark (0.2 eV and 25%, with differences under 50% off and 85% right in sign). RPBE met it. Trends between faces are barely tested. No measured case had a halogen, a precursor or a large ligand, or was on Mo or a silicide."], "members": [{"member": "Mo(111)", "rev-vdW-DF2": 0.85, "r²SCAN+rVV10": 0.87, "optB88-vdW": 0.94, "RPBE": 0.79}, {"member": "Ru(0001)", "rev-vdW-DF2": 1.47, "r²SCAN+rVV10": 1.59, "optB88-vdW": 1.52, "RPBE": 1.47}, {"member": "Ru(10-11)", "rev-vdW-DF2": 1.21, "r²SCAN+rVV10": 1.32, "optB88-vdW": 1.21, "RPBE": 1.1}, {"member": "Ru(10-15)", "rev-vdW-DF2": 1.56, "r²SCAN+rVV10": 1.67, "optB88-vdW": 1.58, "RPBE": 1.68}], "agreement": {"margin": 0.05, "all methods but RPBE": {"on_each_member's_sign": {"agree": 4, "disagree": 0}, "on_each_pair's_order": {"agree": 6, "disagree": 0}}, "all methods": {"on_each_member's_sign": {"agree": 4, "disagree": 0}, "on_each_pair's_order": {"agree": 6, "disagree": 0}}, "r²SCAN+rVV10 against rev-vdW-DF2": {"on_each_member's_sign": {"agree": 4, "disagree": 0}, "on_each_pair's_order": {"agree": 6, "disagree": 0}, "mean_difference": 0.09, "mean_absolute_difference_as_percent_of_the_mean_size": 7.1, "mean_absolute_difference_in_changes_between_members_as_percent_of_their_mean_size": 12.6}, "optB88-vdW against rev-vdW-DF2": {"on_each_member's_sign": {"agree": 4, "disagree": 0}, "on_each_pair's_order": {"agree": 6, "disagree": 0}, "mean_difference": 0.04, "mean_absolute_difference_as_percent_of_the_mean_size": 3.1, "mean_absolute_difference_in_changes_between_members_as_percent_of_their_mean_size": 12.6}, "RPBE against rev-vdW-DF2": {"on_each_member's_sign": {"agree": 4, "disagree": 0}, "on_each_pair's_order": {"agree": 6, "disagree": 0}, "mean_difference": -0.0125, "mean_absolute_difference_as_percent_of_the_mean_size": 5.7, "mean_absolute_difference_in_changes_between_members_as_percent_of_their_mean_size": 31.4}}}]}